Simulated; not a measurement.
{"material": "amorphous Zr₀.₆La₀.₄O₁.₈ on Si₃Ge", "family": "amorphous insulators on silicon, germanium and other cubic channels", "design": {"channel": "Si3Ge", "host": "Zr", "guest": "La", "share": 0.4, "nitrogen": 0}, "what": "one periodic stack of amorphous Zr₀.₆La₀.₄O₁.₈ and Si₃Ge(001), with two interfaces", "formula": "La16Zr24Ge24O88Si64", "method": "A stack is periodic, with two abrupt interfaces on Si₃Ge(001), and has no native oxide, interlayer, hydrogen or fixed charge. The insulator has just enough extra anions to take the electrons of the faces' cut bonds. The channel is an unstrained, ordered cell of eight atoms, and not a random alloy. The insulator was melted and quenched between the faces by the learned potential PET-MAD, with every mass set to 25 u, under restraints that keep the channel whole, its back bonds free of anions, the anions apart and the film unpolarised. Then r²SCAN relaxed it for up to about eight steps at one k-point, with the channel's inner planes held, and lined up the two sides by the potentials at their atoms. The insulator's edges are medians over 6 cells of the glass alone, which PET-MAD quenched and r²SCAN relaxed. They are from PBE0 with 1/ε∞ of exact exchange, in one snapshot of PET-MAD's zero-point and 300 K vibrations. The channel's edges are HSE06's at r²SCAN's lattice, with the valence edge raised as spin–orbit coupling raises r²SCAN's. The code is our DFT code, but for the channel's lattice and spin–orbit shift and the glass's ε∞, which are VASP's.", "check_against_measurements": {"summary": "This method failed its check, against internal photoemission from one group on 12 channels and photoemission from seven groups on silicon. Between channels, a change in the insulator's conduction edge over the channel's valence edge was 0.68 eV off (root mean square), where 0.5 was allowed and predicting no change gives 0.70. A change of insulator was 0.69 eV off for electrons, against 0.64, and 0.87 for holes, against 0.92. Without silica, both were about twice as far off as predicting no change. Against internal photoemission, the conduction edges of insulators other than silica lay 0.5 eV too low on silicon, on average, and 0.5 eV too high on germanium. Barriers for holes were 0.7 eV too high on average, and Al₂O₃'s and HfO₂'s on silicon 0.9 to 2.3 eV too high. Nine of the alloy channels weren't compared, SiGe among them. The channel's gap, which the barrier for electrons subtracts, is unchecked, as are the density, the permittivity and the bonds.", "properties": {}}, "caveats": ["The potential feels no long-range field, and it sets where the ions near the interface end up, and so the interface's dipole. Melting eight pairs again in r²SCAN moved their mean barriers by up to 0.7 eV, and the standard errors leave that out.", "A stack has a gap if r²SCAN gives it over 0.3 eV at its one k-point. The others are averaged in, and the mean is unsound if they are the majority.", "By our own rule, a cell is partly crystallised if its cations' strongest Bragg peak is over half a perfect crystal's. Glassy ones have 0.15 to 0.4 of it, and some lie between.", "The hybrid's gaps of these glasses can miss those of real films by about 2 eV either way. Silica's is 9.9 eV against a measured 8.9 (Afanas'ev and Stesmans, 2000)."], "against_photoemission": "This very pair wasn't compared. In the check's ZrO₂ on Si, the insulator's conduction edge over the channel's valence edge is 0.57 eV below the median of 3 series of measurements (whose values span 1.0 eV), and the barrier for holes is 0.30 eV above the median of 3 series of measurements (whose values span 0.6 eV). This design may miss by another amount.", "this_stack": {"electron_barrier_ev": null, "hole_barrier_ev": null, "r2scan_gap_at_one_k_point_ev": 1.099}, "mean_of_all_stacks": {"electron_barrier_ev": null, "hole_barrier_ev": null, "percent_with_a_gap": 100.0}, "partly_crystallised": false, "strongest_bragg_peak_of_the_cations": 0.403, "mean_atom_of_the_channel_faces": {"bonds_to_insulator_anions": 2.0, "bonds_to_insulator_cations": 0.0, "bonds_along_the_face": 0.0, "share_with_under_four_bonds": 0.0}, "largest_force_left_ev_angstrom": 0.131, "quench_ps": 13.8, "structure_from_learned_potential": {"lattice_angstrom": [[10.99, 0.0, 0.0], [0.0, 10.99, 0.0], [0.0, 0.0, 31.013]], "sites_fractional": [["Si", 0.9848, 0.979, 0.4416], ["Si", 0.2747, 0.2652, 0.4479], ["Si", 0.9756, 0.4684, 0.447], ["Si", 0.2782, 0.7681, 0.4426], ["Si", 0.4815, 0.9765, 0.4485], ["Si", 0.7612, 0.269, 0.4493], ["Si", 0.4735, 0.4802, 0.44], ["Si", 0.7852, 0.7673, 0.4482], ["Ge", 0.1212, 0.3632, 0.4027], ["Si", 0.3816, 0.1233, 0.4032], ["Ge", 0.127, 0.8695, 0.3995], ["Si", 0.3756, 0.6259, 0.3971], ["Ge", 0.6231, 0.3693, 0.4009], ["Si", 0.8679, 0.1236, 0.4029], ["Ge", 0.6283, 0.869, 0.4046], ["Si", 0.8796, 0.6196, 0.4027], ["Si", 0.9962, 0.2426, 0.3561], ["Ge", 0.2517, 0.0033, 0.3558], ["Si", 0.9993, 0.7449, 0.3555], ["Ge", 0.2442, 0.4974, 0.3553], ["Si", 0.4991, 0.2463, 0.3555], ["Ge", 0.7465, 0.0002, 0.3561], ["Si", 0.5042, 0.7495, 0.3552], ["Ge", 0.7487, 0.5019, 0.356], ["Si", 0.1236, 0.1264, 0.3101], ["Si", 0.3764, 0.3736, 0.3101], ["Si", 0.1236, 0.6264, 0.3101], ["Si", 0.3764, 0.8736, 0.3101], ["Si", 0.6236, 0.1264, 0.3101], ["Si", 0.8764, 0.3736, 0.3101], ["Si", 0.6236, 0.6264, 0.3101], ["Si", 0.8764, 0.8736, 0.3101], ["Si", 0.9986, 0.0014, 0.2667], ["Si", 0.2514, 0.2486, 0.2667], ["Si", 0.9986, 0.5014, 0.2667], ["Si", 0.2514, 0.7486, 0.2667], ["Si", 0.4986, 0.0014, 0.2667], ["Si", 0.7514, 0.2486, 0.2667], ["Si", 0.4986, 0.5014, 0.2667], ["Si", 0.7514, 0.7486, 0.2667], ["Ge", 0.1236, 0.3736, 0.2225], ["Si", 0.3764, 0.1264, 0.2225], ["Ge", 0.1236, 0.8736, 0.2225], ["Si", 0.3764, 0.6264, 0.2225], ["Ge", 0.6236, 0.3736, 0.2225], ["Si", 0.8764, 0.1264, 0.2225], ["Ge", 0.6236, 0.8736, 0.2225], ["Si", 0.8764, 0.6264, 0.2225], ["Si", 0.9986, 0.2486, 0.1772], ["Ge", 0.2514, 0.0014, 0.1772], ["Si", 0.9986, 0.7486, 0.1772], ["Ge", 0.2514, 0.5014, 0.1772], ["Si", 0.4986, 0.2486, 0.1772], ["Ge", 0.7514, 0.0014, 0.1772], ["Si", 0.4986, 0.7486, 0.1772], ["Ge", 0.7514, 0.5014, 0.1772], ["Si", 0.1236, 0.1264, 0.1329], ["Si", 0.3764, 0.3736, 0.1329], ["Si", 0.1236, 0.6264, 0.1329], ["Si", 0.3764, 0.8736, 0.1329], ["Si", 0.6236, 0.1264, 0.1329], ["Si", 0.8764, 0.3736, 0.1329], ["Si", 0.6236, 0.6264, 0.1329], ["Si", 0.8764, 0.8736, 0.1329], ["Si", 0.0009, 0.0012, 0.0887], ["Si", 0.2532, 0.2492, 0.0892], ["Si", 0.9991, 0.5011, 0.091], ["Si", 0.2501, 0.7514, 0.0869], ["Si", 0.4957, 0.0057, 0.0892], ["Si", 0.7517, 0.2471, 0.0857], ["Si", 0.5012, 0.4966, 0.0888], ["Si", 0.751, 0.7497, 0.093], ["Ge", 0.1222, 0.3763, 0.0473], ["Si", 0.3785, 0.1313, 0.0426], ["Ge", 0.1225, 0.8794, 0.0405], ["Si", 0.38, 0.6238, 0.0453], ["Ge", 0.6176, 0.3678, 0.0396], ["Si", 0.8859, 0.1252, 0.0418], ["Ge", 0.6258, 0.8743, 0.0503], ["Si", 0.8759, 0.6295, 0.0506], ["Si", 0.0233, 0.2433, 0.9999], ["Ge", 0.2337, 0.0332, 0.9945], ["Si", 0.9784, 0.7575, 0.0032], ["Ge", 0.2601, 0.488, 0.9991], ["Si", 0.4704, 0.2687, 0.9926], ["Ge", 0.7726, 0.9681, 0.0026], ["Si", 0.5227, 0.7359, 0.0064], ["Ge", 0.7389, 0.5253, 0.0028], ["Zr", 0.5995, 0.6425, 0.5317], ["O", 0.6407, 0.7039, 0.593], ["La", 0.2269, 0.4999, 0.5234], ["O", 0.8133, 0.519, 0.9524], ["O", 0.6656, 0.7702, 0.7385], ["O", 0.0815, 0.172, 0.5798], ["O", 0.0023, 0.5683, 0.7423], ["O", 0.1029, 0.6924, 0.6567], ["O", 0.7461, 0.179, 0.7366], ["Zr", 0.1773, 0.9665, 0.8889], ["O", 0.71, 0.9955, 0.9506], ["O", 0.0559, 0.9541, 0.671], ["O", 0.089, 0.8956, 0.5439], ["La", 0.5109, 0.9813, 0.9243], ["O", 0.5297, 0.8309, 0.6538], ["O", 0.4072, 0.1968, 0.5996], ["La", 0.2105, 0.345, 0.8907], ["Zr", 0.0518, 0.2977, 0.6262], ["La", 0.5227, 0.6047, 0.7235], ["O", 0.8157, 0.6768, 0.8023], ["O", 0.3085, 0.9999, 0.5516], ["La", 0.74, 0.523, 0.6248], ["O", 0.8004, 0.708, 0.6666], ["O", 0.3419, 0.6662, 0.6756], ["O", 0.9533, 0.7457, 0.8867], ["O", 0.4548, 0.8058, 0.9679], ["Zr", 0.7352, 0.49, 0.8079], ["O", 0.0463, 0.5148, 0.4888], ["O", 0.6007, 0.9795, 0.588], ["Zr", 0.9356, 0.8274, 0.8239], ["O", 0.2121, 0.8411, 0.7343], ["O", 0.6534, 0.3207, 0.8204], ["O", 0.0518, 0.0541, 0.4794], ["O", 0.3983, 0.1312, 0.744], ["Zr", 0.445, 0.6754, 0.6186], ["O", 0.5672, 0.775, 0.8872], ["O", 0.3113, 0.8316, 0.6113], ["Zr", 0.6942, 0.1507, 0.796], ["O", 0.3057, 0.9143, 0.8322], ["O", 0.1386, 0.1644, 0.9819], ["La", 0.7646, 0.7078, 0.9136], ["O", 0.9122, 0.6673, 0.5707], ["O", 0.8519, 0.8952, 0.5966], ["O", 0.9104, 0.8696, 0.7525], ["Zr", 0.4248, 0.0183, 0.6098], ["Zr", 0.6731, 0.0746, 0.5346], ["O", 0.96, 0.3201, 0.9626], ["O", 0.6913, 0.2274, 0.4929], ["O", 0.6263, 0.6449, 0.9835], ["O", 0.3703, 0.8786, 0.4604], ["O", 0.2361, 0.2275, 0.4972], ["Zr", 0.0424, 0.5981, 0.6057], ["Zr", 0.2058, 0.8537, 0.6696], ["La", 0.3887, 0.1084, 0.8165], ["La", 0.6138, 0.8027, 0.8136], ["O", 0.5867, 0.0022, 0.787], ["Zr", 0.0618, 0.5246, 0.8047], ["O", 0.3274, 0.006, 0.6668], ["O", 0.5436, 0.1124, 0.6641], ["O", 0.7858, 0.8843, 0.8557], ["La", 0.5116, 0.9554, 0.7164], ["O", 0.9049, 0.8573, 0.4614], ["O", 0.3865, 0.4264, 0.738], ["La", 0.192, 0.5368, 0.7029], ["O", 0.683, 0.2116, 0.583], ["O", 0.3706, 0.3812, 0.4611], ["O", 0.22, 0.1395, 0.8634], ["La", 0.8747, 0.3485, 0.7179], ["O", 0.7424, 0.5241, 0.739], ["O", 0.7048, 0.3394, 0.6662], ["O", 0.1843, 0.6602, 0.5695], ["O", 0.4428, 0.7403, 0.5482], ["La", 0.0442, 0.1843, 0.8109], ["Zr", 0.8327, 0.6977, 0.7324], ["Zr", 0.8868, 0.3928, 0.9057], ["O", 0.2316, 0.7849, 0.9021], ["O", 0.0901, 0.7087, 0.8213], ["Zr", 0.5764, 0.3005, 0.8864], ["O", 0.2388, 0.7073, 0.4883], ["Zr", 0.7123, 0.171, 0.6459], ["O", 0.4043, 0.3182, 0.8453], ["O", 0.4334, 0.7699, 0.7704], ["O", 0.0448, 0.9684, 0.8379], ["Zr", 0.3705, 0.4635, 0.8052], ["O", 0.5583, 0.1133, 0.8649], ["O", 0.5334, 0.4593, 0.9087], ["O", 0.1745, 0.3236, 0.6715], ["O", 0.6656, 0.4869, 0.5553], ["O", 0.2269, 0.5298, 0.9441], ["O", 0.5376, 0.0233, 0.4936], ["O", 0.8662, 0.3719, 0.4596], ["O", 0.78, 0.5187, 0.8694], ["Zr", 0.1531, 0.0856, 0.5323], ["O", 0.5149, 0.2092, 0.9473], ["Zr", 0.2604, 0.7784, 0.7902], ["O", 0.039, 0.9912, 0.926], ["La", 0.3791, 0.2452, 0.6859], ["O", 0.5195, 0.5422, 0.4846], ["O", 0.9075, 0.404, 0.7976], ["Zr", 0.9123, 0.8404, 0.5423], ["O", 0.2409, 0.5882, 0.775], ["O", 0.5454, 0.5493, 0.8035], ["O", 0.9082, 0.1943, 0.6574], ["O", 0.864, 0.8375, 0.9829], ["O", 0.5491, 0.5559, 0.6529], ["La", 0.4224, 0.6329, 0.9122], ["Zr", 0.9265, 0.022, 0.706], ["O", 0.998, 0.157, 0.7391], ["Zr", 0.2701, 0.8122, 0.546], ["O", 0.8449, 0.1172, 0.8239], ["La", 0.8664, 0.0682, 0.8982], ["O", 0.9539, 0.4584, 0.6457], ["O", 0.0431, 0.4978, 0.8764], ["O", 0.7378, 0.7316, 0.4974], ["O", 0.8155, 0.9892, 0.5209], ["O", 0.9986, 0.2597, 0.8802], ["O", 0.3632, 0.3666, 0.9812], ["O", 0.7525, 0.2703, 0.9041], ["O", 0.1112, 0.4327, 0.5841], ["O", 0.1742, 0.3756, 0.8094], ["La", 0.5145, 0.3412, 0.5547], ["O", 0.2987, 0.5502, 0.8585], ["Zr", 0.7106, 0.8454, 0.6324], ["Zr", 0.1056, 0.6591, 0.9051], ["O", 0.0409, 0.6791, 0.9659], ["O", 0.7579, 0.9893, 0.6746], ["O", 0.2997, 0.0133, 0.9421], ["O", 0.4184, 0.5135, 0.5758]]}, "structure_after_r2scan": {"lattice_angstrom": [[10.99, 0.0, 0.0], [0.0, 10.99, 0.0], [0.0, 0.0, 31.013]], "sites_fractional": [["Si", 0.9855, 0.9813, 0.4405], ["Si", 0.2753, 0.2659, 0.4463], ["Si", 0.9771, 0.4684, 0.4457], ["Si", 0.2785, 0.768, 0.4413], ["Si", 0.4816, 0.9776, 0.447], ["Si", 0.763, 0.2697, 0.4478], ["Si", 0.4742, 0.4811, 0.4393], ["Si", 0.7862, 0.7692, 0.4468], ["Ge", 0.1214, 0.3626, 0.4018], ["Si", 0.3823, 0.1244, 0.4025], ["Ge", 0.1272, 0.8703, 0.3989], ["Si", 0.3765, 0.6261, 0.3965], ["Ge", 0.6233, 0.3699, 0.4004], ["Si", 0.8678, 0.1239, 0.4022], ["Ge", 0.6284, 0.8696, 0.4041], ["Si", 0.8802, 0.6204, 0.4024], ["Si", 0.9961, 0.2424, 0.3553], ["Ge", 0.2529, 0.0037, 0.355], ["Si", 0.9992, 0.7451, 0.3549], ["Ge", 0.2446, 0.4973, 0.3548], ["Si", 0.4995, 0.2468, 0.3547], ["Ge", 0.747, 0.0004, 0.3552], ["Si", 0.5045, 0.7496, 0.3545], ["Ge", 0.7499, 0.5027, 0.3554], ["Si", 0.1236, 0.1264, 0.3101], ["Si", 0.3764, 0.3736, 0.3101], ["Si", 0.1236, 0.6264, 0.3101], ["Si", 0.3764, 0.8736, 0.3101], ["Si", 0.6236, 0.1264, 0.3101], ["Si", 0.8764, 0.3736, 0.3101], ["Si", 0.6236, 0.6264, 0.3101], ["Si", 0.8764, 0.8736, 0.3101], ["Si", 0.9986, 0.0014, 0.2667], ["Si", 0.2514, 0.2486, 0.2667], ["Si", 0.9986, 0.5014, 0.2667], ["Si", 0.2514, 0.7486, 0.2667], ["Si", 0.4986, 0.0014, 0.2667], ["Si", 0.7514, 0.2486, 0.2667], ["Si", 0.4986, 0.5014, 0.2667], ["Si", 0.7514, 0.7486, 0.2667], ["Ge", 0.1236, 0.3736, 0.2225], ["Si", 0.3764, 0.1264, 0.2225], ["Ge", 0.1236, 0.8736, 0.2225], ["Si", 0.3764, 0.6264, 0.2225], ["Ge", 0.6236, 0.3736, 0.2225], ["Si", 0.8764, 0.1264, 0.2225], ["Ge", 0.6236, 0.8736, 0.2225], ["Si", 0.8764, 0.6264, 0.2225], ["Si", 0.9986, 0.2486, 0.1772], ["Ge", 0.2514, 0.0014, 0.1772], ["Si", 0.9986, 0.7486, 0.1772], ["Ge", 0.2514, 0.5014, 0.1772], ["Si", 0.4986, 0.2486, 0.1772], ["Ge", 0.7514, 0.0014, 0.1772], ["Si", 0.4986, 0.7486, 0.1772], ["Ge", 0.7514, 0.5014, 0.1772], ["Si", 0.1236, 0.1264, 0.1329], ["Si", 0.3764, 0.3736, 0.1329], ["Si", 0.1236, 0.6264, 0.1329], ["Si", 0.3764, 0.8736, 0.1329], ["Si", 0.6236, 0.1264, 0.1329], ["Si", 0.8764, 0.3736, 0.1329], ["Si", 0.6236, 0.6264, 0.1329], ["Si", 0.8764, 0.8736, 0.1329], ["Si", 0.0017, 0.0003, 0.0883], ["Si", 0.2516, 0.2512, 0.0889], ["Si", 0.9985, 0.502, 0.0912], ["Si", 0.2498, 0.7518, 0.0868], ["Si", 0.4956, 0.0059, 0.0893], ["Si", 0.7503, 0.2475, 0.0856], ["Si", 0.5014, 0.4958, 0.0883], ["Si", 0.7507, 0.7502, 0.0928], ["Ge", 0.1196, 0.3781, 0.0464], ["Si", 0.3782, 0.1322, 0.0426], ["Ge", 0.1239, 0.8792, 0.0395], ["Si", 0.3791, 0.6236, 0.045], ["Ge", 0.6187, 0.3689, 0.0383], ["Si", 0.884, 0.1247, 0.0417], ["Ge", 0.6242, 0.8745, 0.0499], ["Si", 0.8764, 0.6304, 0.0503], ["Si", 0.021, 0.2432, 0.9993], ["Ge", 0.2326, 0.0361, 0.9947], ["Si", 0.9778, 0.7584, 0.0027], ["Ge", 0.2607, 0.4867, 0.9989], ["Si", 0.4684, 0.2696, 0.9925], ["Ge", 0.7713, 0.9675, 0.0024], ["Si", 0.5219, 0.7361, 0.0061], ["Ge", 0.7387, 0.5285, 0.0028], ["Zr", 0.6019, 0.6441, 0.5305], ["O", 0.6422, 0.7062, 0.5914], ["La", 0.2273, 0.4994, 0.5229], ["O", 0.8102, 0.5189, 0.9518], ["O", 0.6641, 0.7713, 0.7371], ["O", 0.0865, 0.173, 0.5795], ["O", 0.001, 0.5662, 0.741], ["O", 0.103, 0.6936, 0.655], ["O", 0.7429, 0.1825, 0.7358], ["Zr", 0.1748, 0.9674, 0.8883], ["O", 0.7091, 0.9939, 0.95], ["O", 0.0575, 0.9554, 0.6697], ["O", 0.09, 0.8972, 0.542], ["La", 0.5092, 0.9821, 0.9245], ["O", 0.5304, 0.8334, 0.652], ["O", 0.4096, 0.1975, 0.598], ["La", 0.2072, 0.3444, 0.8904], ["Zr", 0.0525, 0.2985, 0.6252], ["La", 0.5198, 0.606, 0.7227], ["O", 0.8144, 0.6783, 0.801], ["O", 0.3095, 0.0004, 0.5501], ["La", 0.7412, 0.5245, 0.624], ["O", 0.8011, 0.7098, 0.6655], ["O", 0.3412, 0.6686, 0.6742], ["O", 0.9533, 0.746, 0.8854], ["O", 0.4544, 0.8048, 0.9672], ["Zr", 0.7328, 0.4924, 0.8072], ["O", 0.0479, 0.5125, 0.4877], ["O", 0.6017, 0.9809, 0.5865], ["Zr", 0.934, 0.8287, 0.8228], ["O", 0.2089, 0.8401, 0.733], ["O", 0.6503, 0.3232, 0.8197], ["O", 0.0509, 0.0573, 0.4782], ["O", 0.3988, 0.1311, 0.7431], ["Zr", 0.4457, 0.6771, 0.6173], ["O", 0.5662, 0.7765, 0.8869], ["O", 0.3124, 0.8321, 0.6096], ["Zr", 0.6912, 0.154, 0.795], ["O", 0.3019, 0.9164, 0.8311], ["O", 0.137, 0.1651, 0.9814], ["La", 0.765, 0.712, 0.9135], ["O", 0.9135, 0.6687, 0.5691], ["O", 0.8522, 0.8971, 0.5948], ["O", 0.9095, 0.8693, 0.751], ["Zr", 0.4258, 0.0191, 0.6089], ["Zr", 0.6744, 0.0749, 0.5333], ["O", 0.958, 0.319, 0.9615], ["O", 0.6934, 0.2281, 0.4914], ["O", 0.6269, 0.6466, 0.9833], ["O", 0.3701, 0.8797, 0.4585], ["O", 0.2364, 0.2284, 0.4956], ["Zr", 0.0434, 0.5992, 0.6042], ["Zr", 0.2068, 0.8541, 0.6684], ["La", 0.3864, 0.1095, 0.8155], ["La", 0.6115, 0.8034, 0.8131], ["O", 0.5862, 0.0036, 0.7865], ["Zr", 0.0592, 0.5252, 0.8039], ["O", 0.3272, 0.0068, 0.6652], ["O", 0.5438, 0.1137, 0.6625], ["O", 0.7851, 0.8846, 0.855], ["La", 0.5158, 0.9572, 0.7154], ["O", 0.9058, 0.8588, 0.4595], ["O", 0.3849, 0.4261, 0.7372], ["La", 0.1903, 0.539, 0.702], ["O", 0.6868, 0.2118, 0.5819], ["O", 0.3697, 0.3827, 0.4591], ["O", 0.2172, 0.1401, 0.8628], ["La", 0.8724, 0.3507, 0.7169], ["O", 0.7394, 0.5255, 0.7383], ["O", 0.7049, 0.3406, 0.6643], ["O", 0.1859, 0.6608, 0.5687], ["O", 0.4439, 0.7403, 0.5466], ["La", 0.0411, 0.1863, 0.81], ["Zr", 0.8315, 0.6994, 0.7313], ["Zr", 0.8832, 0.3956, 0.905], ["O", 0.2294, 0.7853, 0.901], ["O", 0.088, 0.7097, 0.8195], ["Zr", 0.5729, 0.301, 0.8858], ["O", 0.2386, 0.7077, 0.487], ["Zr", 0.7136, 0.1717, 0.6448], ["O", 0.401, 0.319, 0.8445], ["O", 0.4316, 0.7736, 0.7691], ["O", 0.0412, 0.9708, 0.8373], ["Zr", 0.3683, 0.4643, 0.8045], ["O", 0.5536, 0.1144, 0.8648], ["O", 0.5278, 0.4583, 0.9088], ["O", 0.1755, 0.327, 0.6701], ["O", 0.669, 0.4894, 0.5543], ["O", 0.2251, 0.5305, 0.9441], ["O", 0.5382, 0.0246, 0.4919], ["O", 0.8675, 0.372, 0.4583], ["O", 0.7777, 0.5222, 0.8686], ["Zr", 0.1545, 0.0868, 0.5314], ["O", 0.5132, 0.2099, 0.9471], ["Zr", 0.2583, 0.7799, 0.789], ["O", 0.0364, 0.9936, 0.925], ["La", 0.3787, 0.246, 0.6854], ["O", 0.5218, 0.5394, 0.4841], ["O", 0.9041, 0.4055, 0.797], ["Zr", 0.9135, 0.841, 0.5407], ["O", 0.2413, 0.5892, 0.7742], ["O", 0.5424, 0.5516, 0.803], ["O", 0.909, 0.1941, 0.6563], ["O", 0.8634, 0.8389, 0.9825], ["O", 0.5494, 0.5587, 0.6519], ["La", 0.4199, 0.6342, 0.9118], ["Zr", 0.9274, 0.0227, 0.7045], ["O", 0.9957, 0.1581, 0.7383], ["Zr", 0.2715, 0.8134, 0.5446], ["O", 0.8414, 0.119, 0.8227], ["La", 0.864, 0.0714, 0.8974], ["O", 0.9537, 0.4585, 0.6445], ["O", 0.0405, 0.4992, 0.8753], ["O", 0.7401, 0.7328, 0.4959], ["O", 0.8156, 0.9889, 0.519], ["O", 0.995, 0.262, 0.8793], ["O", 0.3592, 0.3642, 0.9801], ["O", 0.7496, 0.2728, 0.903], ["O", 0.1117, 0.4333, 0.583], ["O", 0.1711, 0.3769, 0.8079], ["La", 0.5185, 0.3427, 0.5537], ["O", 0.2942, 0.5511, 0.8579], ["Zr", 0.7118, 0.8463, 0.6308], ["Zr", 0.1046, 0.6586, 0.9045], ["O", 0.0366, 0.6795, 0.9647], ["O", 0.7586, 0.9903, 0.6732], ["O", 0.2963, 0.0127, 0.9422], ["O", 0.4208, 0.5146, 0.5751]]}, "definitions": "The barrier for holes is the channel's valence edge less the insulator's, and that for electrons is the insulator's conduction edge less the channel's. By our own rule, the glass's valence edge passes over one filled level for every 20 anions, which in oxides usually puts it 0.2 to 0.7 eV under the highest, and with nitrogen can put it further. Its conduction edge passes over up to as many empty levels that are spread over fewer than ten atoms.", "notes_on_the_results": {"why_null": "On silicon, melts by this potential put the conduction edges of Al₂O₃, AlN and ZrO₂ 0.9 to 1.7 eV below those from internal photoemission. Si₃Ge wasn't compared, but its faces are mostly silicon, so its barriers are left null too where the cations are mostly Al or mostly Zr."}, "run_times": ["r²SCAN and HSE06 on the channel's crystal in our DFT code (8 atoms): 120 s on 16 vCPUs (Intel Xeon).", "melt, quench and vibrations of the glass with PET-MAD, 6 runs (98 atoms): 708 to 824 s each on 4 vCPUs (Intel Xeon).", "r²SCAN relaxation of the glass in our DFT code, 6 runs (98 atoms): 171 to 575 s each on 16 vCPUs (AMD EPYC, Intel Xeon).", "levels of the glass in our DFT code, once with HSE06 and twice with dielectric-dependent PBE0, 6 runs (98 atoms): 228 to 655 s each on 16 vCPUs (AMD EPYC, Intel Xeon).", "melt and quench of the insulator on the channel with PET-MAD, 10 runs (216 atoms): 676 to 1,160 s each on 16 vCPUs (AMD EPYC, Intel Xeon).", "r²SCAN relaxation of the stack in our DFT code, 10 runs (216 atoms): 149 to 598 s each on 16 vCPUs (AMD EPYC, Intel Xeon)."]}